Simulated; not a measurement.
{"formula": "K3DyV2O8", "space_group": "P-3m1", "property": "relaxed structure and formation energy", "method": {"name": "r²SCAN", "program": "our DFT code", "known_error": "On compounds of trivalent lanthanides with 4f in the core in our tests, it missed measured volumes by 1.5% and five formation enthalpies by 0.1 eV per atom on average. Its competing phases and elements may have used any of our builds. Put on one zero, their energies agreed within 0.13 meV per atom in nine of ten, but about one magnetic run in fifty ended in another state."}, "notes": ["A learned potential took the relaxation's first steps, and DFT finished it. No distortion of lower symmetry was looked for, except any that an order of spins or orbitals brings, so the crystal may be unstable against one.", "The hull is built from a list of measured and predicted phases of these elements, in the same method. Most of those were relaxed by a learned potential and then loosely by DFT, which in a few left the potential's cell as it was.", "A label such as K1 counts that element's sites, in the structure's order.", "The formation energy is relative to bcc K, hcp Dy (taken without spin, though weak 5d moments would lower that metal by about 20 meV per atom in r²SCAN with 4f frozen), bcc V and O₂ molecules.", "Dy is calculated as trivalent, with its 4f electrons held in the core, so their moment and levels are left out. Its PAW file is pslibrary's, regenerated with an added f projector that was set by agreement with VASP.", "Holding 4f in the core leaves false steps in formation energy from one lanthanide to the next. In our tests against measurement, and relative to La₂O₃, the sesquioxides in plain r²SCAN are bound too weakly by 0.4 eV for each Pr, 0.25 for Nd and 0.1 for Sm, and too strongly by up to 0.1 for Tb to Er and 0.2 for Tm. Gd's and Lu's, with 4f in the valence, are 0.15 and 0.2 too weak on that scale. The steps are smaller in alloys. The energy above the hull mostly cancels these steps. A frozen 4f shell overstates the lanthanides' contraction. In our r²SCAN tests against measured cells, insulators' volumes were typically 2% too large with Pr or Nd and 1 to 2% too small with Dy to Tm, against 0.5% too large with Y, La or Lu.", "The gap in r²SCAN is usually too narrow, but the 4f levels that are left out, above all Pr's and Tb's, can really lie inside a wide gap, and make the real one narrower still."], "values": {"formation_energy_eV_per_atom": -2.806, "energy_above_hull_meV_per_atom": 6, "band_gap_eV": 3.8, "gap_is_direct": false, "least_direct_gap_eV": 3.91, "density_g_per_cm3": 3.71, "volume_Å3_per_atom": 16.29, "magnetic_order_without_4f_moments": "none", "dimensions_of_bonding": 3, "is_polar": false, "nearest_neighbours_Å": {"V–O": 1.64, "Dy–O": 2.24, "K–O": 2.55}, "neighbours": {"K1": "12 O (6 at 3.01 and 6 at 3.42 Å)", "K2": "10 O (1 at 2.55, 6 at 2.96 and 3 at 3.16 Å)", "Dy": "6 O at 2.24 Å [DyO₆ octahedron]", "V": "4 O (1 at 1.64 and 3 at 1.74 Å) [VO₄ tetrahedron]", "O1": "1 V at 1.64 Å and 4 K (1 at 2.55 and 3 at 3.42 Å)", "O2": "1 V at 1.74 Å, 1 Dy at 2.24 Å and 4 K (2 at 2.96, 1 at 3.01 and 1 at 3.16 Å)"}, "shortest_distances_of_other_pairs_Å": {"K–V": 3.33, "K–Dy": 3.68, "Dy–V": 3.94}, "lowest_mixture_of_other_formulas": [{"formula": "K4V2O7", "space_group": "C2/m", "share_of_atoms": 0.696, "formation_energy_eV_per_atom": -2.468, "structure_is_from": "the Materials Project"}, {"formula": "DyVO4", "space_group": "I4_1/amd", "share_of_atoms": 0.214, "formation_energy_eV_per_atom": -3.316, "structure_is_from": "the Materials Project"}, {"formula": "Dy2O3", "space_group": "Ia-3", "share_of_atoms": 0.089, "formation_energy_eV_per_atom": -3.911, "structure_is_from": "the Materials Project"}], "energy_above_that_mixture_meV_per_atom": -27}, "measured": ["Measured: volume 16.38 Å³/atom (293 K, diffraction)."], "structure": {"cell": {"a": 5.918, "c": 7.52}, "sites": [["K", "1a", 0, 0, 0], ["K", "2d", "1/3", "2/3", 0.3182], ["Dy", "1b", 0, 0, 0.5], ["V", "2d", "1/3", "2/3", 0.7609], ["O", "2d", "1/3", "2/3", 0.9796], ["O", "6i", 0.1751, 0.8249, 0.679]], "relaxed_in": "r²SCAN", "before_relaxation": {"source": "a calculated one from the Open Quantum Materials Database", "space_group": "P-3m1", "cell": {"a": 5.892, "c": 7.506}, "sites": [["K", "1a", 0, 0, 0], ["K", "2d", "1/3", "2/3", 0.3216], ["Dy", "1b", 0, 0, 0.5], ["V", "2d", "1/3", "2/3", 0.7666], ["O", "2d", "1/3", "2/3", 0.9891], ["O", "6i", 0.1729, 0.8271, 0.6828]]}}, "notes_on_the_results": {"notes": ["Through its 6 O, Dy shares corners with 6 V. Through its 4 O, V shares corners with 3 Dy. That count leaves out K.", "The crystal lies 6 meV per atom above another structure of this formula, one built by analogy with a form of K₃NdV₂O₈, in space group P2_1/m. That structure has a formation energy of −2.812 eV per atom and 15.9 Å³ per atom, and is listed with 28 atoms in its primitive cell. On its own mesh of k-points, that structure's gap is 4.0 eV in r²SCAN.", "No moments survive from a start with parallel spins.", "The band gap is indirect, from M to Γ. The least direct gap lies at a point near k = (0.06, 0, 0.11). Here k is in the reciprocal axes of the conventional cell."]}, "run_times": {"relaxation_and_ground_state": ["The learned potential PET-OMat, first guess at the structure, which DFT may not use (14 atoms): 8 s on 4 vCPUs (Intel Xeon).", "Our DFT code, r²SCAN single point, 2 runs (14 atoms): 11 s (48 k-points, spin-polarised) and 14 s (240 k-points) on 4 vCPUs (AMD EPYC).", "Our DFT code, r²SCAN relaxation (14 atoms, 48 k-points, 7 steps): 14 s on 4 vCPUs (AMD EPYC).", "Our DFT code, r²SCAN single point with band energies, 2 runs (14 atoms, 48 k-points): 8 s (bands at 25 k-points) and 11 s (bands at 38 k-points) on 4 vCPUs (AMD EPYC).", "Together these used 4.4 vCPU-minutes."]}}